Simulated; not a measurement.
{"formula": "Cs2CeNp2S6", "space_group": "C2/m", "property": "effective masses", "method": {"name": "r²SCAN+rVV10 without spin–orbit coupling or phonons, as the bare bands' conductivity masses, averaged over each edge's carriers at 300 K", "program": "The DFT code and BoltzTraP2 26.3.1"}, "notes": ["A carrier's mass is the harmonic mean over directions.", "The distance to the next band is the least at one k-point, among the states within 0.1 eV of the edge.", "The masses are averaged over magnetic domains.", "The moments are held in their order, which a real crystal may have lost at 300 K. Another order, even of nearly the same energy, can halve or double a heavy mass.", "Values are capped at 50 mₑ. A heavier mass is only rough, and the interpolation's noise can make it far too light.", "In reality an actinide's 5f bands are much changed by spin–orbit coupling and by correlation, which are left out, so the figures for any edge that is made of them are only a rough guide.", "The remaining notes are on the crystal's structure and ground state.", "r²SCAN leaves the 4f electron of trivalent Ce at the Fermi level, which can make an insulator a metal. A partly filled 4f shell has several states in r²SCAN, and a calculation can end in one that is up to 0.1 eV per atom above the lowest.", "A partly filled 5f shell has several states in r²SCAN, and a calculation can end in one that is up to 0.1 eV per atom above the lowest, with another gap and another ranking of the magnetic orders.", "The ground state's moments on neptunium are the spins alone, without the orbital moments that spin–orbit coupling brings. The real moments on neptunium, and their order, may be quite different, or they may vanish.", "r²SCAN puts the filled 5f levels of neptunium too high and the empty ones too low, so the real gap may be much wider than r²SCAN's.", "r²SCAN+rVV10 can choose the wrong magnetic order, or give one to a crystal that really has none."], "caution": "Some of these results are doubtful; see the notes after them.", "values": {"electron_mass_mₑ": 16, "electron_masses_by_direction_mₑ": {"along b": 8.0, "along a": 15, "normal to the ab plane": "over 50"}, "electron_density_of_states_mass_mₑ": 13, "effective_density_of_conduction_states_at_300_K_per_cm3": 1.1e+21, "distance_to_the_next_conduction_band_of_its_spin_eV": 0.01, "hole_mass_mₑ": "over 50", "hole_masses_by_direction_mₑ": {"at 8° from a": "over 50", "along b": "over 50", "at 8° from the normal to the ab plane": "over 50"}, "hole_density_of_states_mass_mₑ": 20, "effective_density_of_valence_states_at_300_K_per_cm3": 2.3e+21, "distance_to_the_next_valence_band_of_its_spin_eV": 0.46}, "structure": {"cell": {"a": 7.142, "b": 12.408, "c": 8.459, "beta": 106.03}, "sites": [["Cs", "4g", 0, 0.1648, 0], ["Ce", "2c", 0, 0, 0.5], ["Np", "4h", 0, 0.3341, 0.5], ["S", "4i", 0.2834, 0, 0.3202], ["S", "8j", 0.2288, 0.1724, 0.6791]], "relaxed_in": "r²SCAN+rVV10", "starting_structure": "a calculated one from the Alexandria database"}, "ground_state": {"method": "r²SCAN+rVV10", "program": "dft", "energy_above_hull_meV_per_atom": 6, "magnetic_order": "antiferromagnetic"}, "notes_on_the_results": {"notes": ["Electrons: 8.00 mₑ along b, 15.0 along a and 730 normal to the ab plane, with a harmonic mean of 15.5. Their density-of-states mass, with all bands and valleys, is 12.6 mₑ. At the edge's own wavevector, the next band of its spin lies 0.06 eV higher. Among the states within 0.1 eV of the edge, that vertical distance falls to about 0.01 eV.", "Holes: 1200 mₑ at 8° from a, 1900 along b and 3700 at 8° from the normal to the ab plane, with a harmonic mean of 1800. Their density-of-states mass, with all bands and valleys, is 20.2 mₑ. At the edge's own wavevector, the next band of its spin lies 0.53 eV lower. Among the states within 0.1 eV of the edge, that vertical distance falls to about 0.46 eV.", "The gap of these bands, 0.20 eV, is well under HSE06's, 1.73, so their edges may be other states than the real ones, or have other shapes.", "The conduction band may be cerium's 4f, which r²SCAN misplaces.", "The magnetic cell is twice as large as the crystal's primitive cell. That folds the bands, so the next band can be the same one, brought from another wavevector.", "The remaining notes are on the crystal's structure and ground state.", "In its magnetic order, a distortion shifts atoms by up to 0.06 Å, which is averaged out in the structure that is given."], "on_the_method": {"known_error": "We have no test on magnets or on bands as narrow as its electrons' and holes', whose masses depend strongly on the functional, and whose real carriers often hop as small polarons."}}, "run_times": {"this_property": ["r²SCAN+rVV10 single point with band energies, 5 runs (22 atoms, 72 k-points, spin-polarised): from 15 min (bands at 211 k-points) to 67 min (bands at 320 k-points) on 16 vCPUs, summing to 3.1 h.", "BoltzTraP2, band interpolation and Boltzmann transport (22 atoms, 12 bands, 217 irreducible k-points): 4 s on 4 vCPUs (AMD EPYC).", "Together these used 50 vCPU-hours."]}}